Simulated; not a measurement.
{"formula": "KTbCr2O8", "space_group": "P2_12_12_1", "property": "orbital make-up of the electronic states", "method": {"name": "r²SCAN, with Löwdin's projections of the states", "program": "our DFT code", "known_error": "In our tests on 61 crystals, our DFT code and VASP agreed within 0.05 eV on a centre and 1 point on a share nine times in ten, but another choice of orbitals often changes a share by 10 to 60% of itself, and typically moves a centre by 0.1 eV, or by 0.3 for an early metal's d and 0.7 for a metal's p."}, "notes": ["Our DFT code projects the states on free atoms' orbitals, made orthogonal by Löwdin's method, and our own script averages over energy, so counts and shares are approximate.", "A shell's centre is the mean energy of the middle 80% of its filled states, over all its element's atoms, and its marks are the means around their 10% and 90% points. Its count includes its share of the bonds, so a formally empty shell has one too.", "What a shell has below the lowest energy that is counted, as in the 2s bands of N, O and F, is left out, so its count can be short.", "Energies are from the valence-band top, and states are counted down to −12 eV, or −17 for K 3p. A shell may have gaps between its marks, so its centre is a mean and needn't be a level. Weight in a distant band can pull a mark far out, and the centre too.", "The shares of the highest filled and the lowest empty state are means over any states that are degenerate with them. Those within 0.3 eV can differ, since a flatter band nearby can outweigh that state.", "The rest of the states lies in shells that aren't named, such as most elements' outer s, or in no orbital, as between the atoms. Most metals' empty p shells aren't projected on, so their neighbours' counts and shares take in part of that weight.", "The d shell of Tb is wide enough to take in part of the neighbours' states, so its weight in the filled states can be too high.", "The remaining notes are on the crystal's structure and ground state.", "Tb is calculated as trivalent, with its 4f electrons held in the core, so their moment and levels are left out. Its PAW file is pslibrary's, regenerated with an added f projector that was set by agreement with VASP.", "Tb's filled 4f level can really lie above the anions' bands, and narrow the gap greatly.", "The gap in r²SCAN is usually too narrow, unless a real 4f level lies inside it."], "values": {"filled_shells": {"K 3p": {"electrons_per_atom": 6.0, "centre_eV": -10.89, "lower_mark_eV": -10.9, "upper_mark_eV": -10.8}, "Tb 5d": {"electrons_per_atom": 1.1, "centre_eV": -2.9, "lower_mark_eV": -4.1, "upper_mark_eV": -0.9}, "Cr 3d": {"electrons_per_atom": 3.9, "centre_eV": -3.62, "lower_mark_eV": -4.2, "upper_mark_eV": -2.6}, "O 2p": {"electrons_per_atom": 4.7, "centre_eV": -2.0, "lower_mark_eV": -3.9, "upper_mark_eV": -0.3}}, "shares_within_0.3_eV_of_the_valence_band_top_percent": {"O 2p": 98, "Cr 3d": 1, "the rest": 1}, "shares_within_0.3_eV_of_the_conduction_band_bottom_percent": {"Cr 3d": 54, "O 2p": 37, "Tb 5d": 3, "the rest": 5}, "shares_of_the_highest_filled_state_percent": {"O 2p": 98, "Cr 3d": 1, "Tb 5d": 1, "the rest": 1}, "shares_of_the_lowest_empty_state_percent": {"Cr 3d": 55, "O 2p": 35, "Tb 5d": 4, "the rest": 6}}, "structure": {"cell": {"a": 5.663, "b": 9.164, "c": 13.611}, "sites": [["K", "4a", 0.211, 0.1014, 0.0963], ["Tb", "4a", 0.2208, 0.4559, 0.6422], ["Cr", "4a", 0.2272, 0.3183, 0.3823], ["Cr", "4a", 0.2315, 0.1519, 0.8412], ["O", "4a", 0, 0.1607, 0.9148], ["O", "4a", 0.025, 0.1938, 0.3975], ["O", "4a", 0.0106, 0.7552, 0.8896], ["O", "4a", 0.0313, 0.8825, 0.4073], ["O", "4a", 0.1645, 0.0134, 0.7713], ["O", "4a", 0.1896, 0.3915, 0.2734], ["O", "4a", 0.1972, 0.4446, 0.467], ["O", "4a", 0.2372, 0.6942, 0.2818]], "relaxed_in": "r²SCAN", "starting_structure": "a calculated one from the Materials Project"}, "ground_state": {"method": "r²SCAN", "program": "our DFT code", "energy_above_hull_meV_per_atom": 0, "magnetic_order_without_4f_moments": "none"}, "notes_on_the_results": {"notes": ["The highest energy at which K 3p holds most of the states is −10.82 eV, and the next band begins 6.35 eV above that."]}, "run_times": {"this_property": ["Our DFT code, r²SCAN single point with density of states (48 atoms, 45 k-points, 240-point k-mesh for the density of states): 4.8 min on 16 vCPUs (AMD EPYC)."]}}